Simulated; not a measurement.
{"formula": "C8H12N2S2Zn2", "space_group": "Cmc2_1", "property": "band gap", "method": {"name": "HSE06, without phonons or spin–orbit coupling, but for the values that name the coupling", "program": "dft"}, "notes": ["Coordinates of k are in the reciprocal axes of the conventional cell."], "values": {"band_gap_eV": 4.3, "gap_type": "indirect", "valence_top_at": "zone-boundary point k = (1, 0, 0)", "conduction_bottom_at": "zone-boundary point k = (0.5, 0.5, 0.5)", "least_direct_gap_eV": 4.35, "least_direct_gap_at": "zone-boundary point k = (1, 0, 0)", "band_gap_with_spin_orbit_eV": 4.28}, "structure": {"cell": {"a": 24.661, "b": 6.468, "c": 6.16}, "sites": [["N", "8b", 0.1507, 0.2172, 0], ["H", "4a", 0, 0.1113, 0.5289], ["H", "4a", 0, 0.3711, 0.7769], ["H", "8b", 0.0868, 0.1691, 0.3414], ["H", "8b", 0.0953, 0.2656, 0.7501], ["H", "8b", 0.1082, 0.4802, 0.9147], ["H", "8b", 0.157, 0.2476, 0.1613], ["H", "8b", 0.1509, 0.0602, 0.9833], ["Zn", "8b", 0.2193, 0.3541, 0.8559], ["C", "4a", 0, 0.1675, 0.3635], ["C", "4a", 0, 0.3136, 0.9427], ["C", "8b", 0.049, 0.2005, 0.2572], ["C", "8b", 0.0494, 0.2737, 0.0444], ["C", "8b", 0.1008, 0.3131, 0.9192], ["S", "8b", 0.2048, 0.3105, 0.4867]], "relaxed_in": "r²SCAN+rVV10", "starting_structure": "a measured one from the Crystallography Open Database"}, "ground_state": {"method": "r²SCAN+rVV10", "program": "dft", "energy_above_hull_meV_per_atom": 95, "band_gap_eV": 3.44, "magnetic_order": "none"}, "notes_on_the_results": {"notes": ["The gap with spin–orbit coupling is HSE06's, less the 0.02 eV that the coupling takes from the gap in r²SCAN on this structure."], "on_the_method": {"known_error": "In our tests on crystals other than halides to which it gave 4 to 6 eV, HSE06 missed 14 measured band gaps by 0.4 eV on average, nearly always too narrow, and 28 edges of absorption by as much, either way."}}, "run_times": {"this_property": ["HSE06 single point with band energies (52 atoms, 15 k-points, bands at 6 k-points): 48 s on 16 vCPUs (AMD EPYC).", "r²SCAN single point (52 atoms, 24 k-points): 24 s on 4 vCPUs (AMD EPYC).", "r²SCAN single point (52 atoms, 72 k-points): 18 s on 16 vCPUs (AMD EPYC).", "r²SCAN single point with band energies, 2 runs (52 atoms, 24 k-points): 13 s (bands at 19 k-points) and 25 s (bands at 44 k-points) on 16 vCPUs (AMD EPYC).", "r²SCAN+SOC single point with band energies (52 atoms, 24 k-points, with a search for the band edges over many further k-points): 99 s on 16 vCPUs (AMD EPYC).", "Together these used 56 vCPU-minutes.", "Of these, the runs added for a study of the band edges with spin–orbit coupling (methods run: r²SCAN, r²SCAN+SOC) used 43 vCPU-minutes.", "A calculation may also rest on runs that weren't added for it."]}}